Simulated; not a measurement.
{"formula": "ZrAu2", "space_group": "I4/mmm", "property": "plasma frequency and Fermi velocity", "method": {"name": "r²SCAN", "program": "The DFT code and BoltzTraP2 26.3.1", "known_error": "In our tests on 28 metals, its plasma frequencies missed the measured ones by 13% in the median and were mostly too high, most of all in the magnets Fe and FeSn, at 1.7 and 2.6 times the measured."}, "notes": ["BoltzTraP2 interpolated the bands from 420 irreducible k-points. The sums over the Fermi surface are at 300 K, without spin–orbit coupling. The plasma frequency is Drude's, unscreened. All electrons are taken to have one mean free path λ, which isn't calculated. Correlations that make electrons heavier are left out.", "These are the figures of the magnetic order that is given, and can change much with that order."], "caution": "The crystal's structure or ground state is in some doubt; see the notes after the results.", "values": {"plasma_frequency_eV": 2.64, "rms_fermi_velocity_1e5_m_per_s": 3.75, "resistivity_times_mean_free_path_1e-16_ohm_m2": 30.5, "lowest_plasma_frequency_eV": 2.25, "highest_plasma_frequency_eV": 2.81, "resistivity_times_mean_free_path_along_best_axis_1e-16_ohm_m2": 26.7, "resistivity_times_mean_free_path_along_worst_axis_1e-16_ohm_m2": 42.5}, "structure": {"cell": {"a": 3.573, "c": 8.82}, "sites": [["Zr", "2a", 0, 0, 0], ["Au", "4e", 0, 0, 0.3317]], "relaxed_in": "r²SCAN", "starting_structure": "a calculated one from the Materials Project"}, "ground_state": {"method": "r²SCAN", "program": "dft", "energy_above_hull_meV_per_atom": 0, "magnetic_order": "antiferromagnetic", "kind_of_order_is_decided_in_this_method": false}, "notes_on_the_results": {"notes": ["The plasma frequency is 2.81 eV in the ab plane and 2.25 along c, with a root mean square of 2.64.", "The resistivity times λ is 26.7 × 10⁻¹⁶ Ω m² in the ab plane and 42.5 along c, with a harmonic mean of 30.5.", "The remaining notes are on the crystal's structure and ground state.", "The magnetic order is undecided, since the lowest states are too close to rank with confidence. DFT often gives a metal weak moments that the real one lacks, so this one's may not be real."]}, "run_times": {"this_property": ["r²SCAN single point with band energies, 5 runs (6 atoms, 2,000 k-points, spin-polarised): from 30 s (bands at 168 k-points) to 90 s (bands at 320 k-points) on 16 vCPUs, summing to 3.9 min.", "BoltzTraP2, band interpolation and Boltzmann transport, 3 runs (6 atoms, 8 bands): from 5 s (75 irreducible k-points) to 8 s (420 irreducible k-points) on 4 vCPUs (Intel Xeon), summing to 19 s.", "Together these used 63 vCPU-minutes."]}}